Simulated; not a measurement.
{"formula": "Mn3Ni4Ge4", "space_group": "Immm", "property": "electric field gradients and quadrupole couplings", "method": {"name": "r²SCAN", "program": "our DFT code", "known_error": "In our tests on 74 crystals, none a known magnet or with a U, 83 quadrupole couplings lay typically 10% from the measured ones, but small ones can be far off, and in four salts with nearly degenerate d orbitals Fe's Mössbauer splittings were mostly 1.6 to 3 times too large."}, "notes": ["The gradients are for atoms at rest. Vzz is the tensor's principal value of largest size. A coupling is the size of eQVzz/h, for the isotope's tabulated quadrupole moment Q (Stone, IAEA, INDC(NDS)-0833, 2021). A site's number counts its element's sites in the structure's order.", "The gradient at Ni is less sure than the known error says. In our repeats of gradients over 0.3 × 10²¹ V/m² that passed our other checks, our DFT code's and VASP's sizes differed by over a quarter at 17 of 48 sites of Ni and 12 of 44 of Ir, against 4% of all others.", "The gradients are those of the magnetic state, whose order, uneven filling of the orbitals or slight distortion can give a site a gradient or an asymmetry that the structure's symmetry forbids. Where it makes a site's atoms differ, the largest is given. An NQR line leaves out the hyperfine field of that order, which would split it.", "The remaining notes are on the crystal's structure and ground state.", "r²SCAN can give a metal moments that are too large, or that the real one lacks, and can choose the wrong order."], "caution": "Some of these results are doubtful; see the notes after them.", "structure": {"cell": {"a": 3.738, "b": 6.606, "c": 12.231}, "sites": [["Mn", "2a", 0, 0, 0], ["Mn", "4j", 0.5, 0, 0.3771], ["Ni", "8l", 0, 0.3009, 0.3215], ["Ge", "4h", 0, 0.1971, 0.5], ["Ge", "4i", 0, 0, 0.2181]], "relaxed_in": "r²SCAN", "starting_structure": "a calculated one from the Alexandria database"}, "values": {"sites": {"Mn1": {"Vzz_1e21_V_per_m2": -2.27, "asymmetry": 0.49, "Vzz_axis": "along c (towards a neighbouring Ge)", "isotope": "55Mn", "quadrupole_coupling_size_MHz": 18.1, "highest_NQR_line_MHz": 5.21}, "Mn2": {"Vzz_1e21_V_per_m2": -1.7, "asymmetry": 0.06, "Vzz_axis": "along c (towards a neighbouring Mn)", "isotope": "55Mn", "quadrupole_coupling_size_MHz": 13.5, "highest_NQR_line_MHz": 4.06}, "Ni": {"Vzz_1e21_V_per_m2": 0.94, "asymmetry": 0.95, "isotope": "61Ni", "quadrupole_coupling_size_MHz": 3.7, "highest_NQR_line_MHz": 2.11}, "Ge1": {"Vzz_1e21_V_per_m2": -11.5, "asymmetry": 0.48, "isotope": "73Ge", "quadrupole_coupling_size_MHz": 54.6, "highest_NQR_line_MHz": 8.93}, "Ge2": {"Vzz_1e21_V_per_m2": 8.25, "asymmetry": 0.39, "isotope": "73Ge", "quadrupole_coupling_size_MHz": 39.1, "highest_NQR_line_MHz": 6.44}}}, "ground_state": {"method": "r²SCAN", "program": "our DFT code", "energy_above_hull_meV_per_atom": 65, "magnetic_order": "ferromagnetic"}, "notes_on_the_results": {"notes": ["By Löwdin's projections, Mn1's d orbitals hold 5.54 electrons, and dxy + dx²−y² − (dxz + dyz)/2 − dz² is −0.07, with z along the axis of Vzz; Mn2's d orbitals hold 5.59 electrons, and dxy + dx²−y² − (dxz + dyz)/2 − dz² is −0.05, with z along the axis of Vzz. These counts move charge from anions to cations, so they compare only between sites with like neighbours, and to about 0.03 electron. A positive imbalance makes Vzz more positive, but uneven p orbitals, which aren't counted, often outweigh it.", "At Ni, Ge1 and Ge2, a coarser mesh of k-points may change the gradient by up to a quarter, or by 0.04 × 10²¹ V/m² where it is small.", "Where the asymmetry is near 1, Vzz's sign and axis say little."]}, "run_times": {"this_property": ["Our DFT code, r²SCAN single point with electric field gradients, 2 runs (11 atoms, spin-polarised): 38 s (1,296 k-points) and 98 s (648 k-points) on 16 vCPUs.", "Our DFT code, r²SCAN single point (11 atoms, 768 k-points, spin-polarised): 2.0 min on 16 vCPUs (Intel Xeon).", "Together these used 69 vCPU-minutes."]}}